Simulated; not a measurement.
{"formula": "BaPtZn2", "space_group": "R3m", "property": "relaxed structure and formation energy", "method": {"name": "r²SCAN", "program": "our DFT code", "known_error": "On alloys and other crystals with few anions or none in our tests, it missed measured formation enthalpies by 0.05 eV per atom and volumes by 1.5% on average. Its competing phases and elements may have used any of our builds. Put on one zero, their energies agreed within 0.13 meV per atom in nine of ten, but about one magnetic run in fifty ended in another state."}, "notes": ["A learned potential took the relaxation's first steps, and DFT finished it. No distortion of lower symmetry was looked for, except any that an order of spins or orbitals brings, so the crystal may be unstable against one.", "The values with spin–orbit coupling rest on a further run, with no atom moved. All the others leave it out. In our tests on six compounds, our DFT code and VASP differed by 0.01 eV per atom on average in the coupling's effect on the formation energy.", "The hull is built from a list of measured and predicted phases of these elements, in the same method. Most of those were relaxed by a learned potential and then loosely by DFT, which in a few left the potential's cell as it was.", "In our tests the cohesive energies of 22 transition metals missed by 0.4 eV per atom on average, and a compound carries its elements' errors in proportion.", "The states at the Fermi level are averaged over about 0.1 eV.", "A label such as Zn1 counts that element's sites, in the structure's order.", "The formation energy is relative to bcc Ba, fcc Pt and hcp Zn."], "structure": {"cell": {"a": 4.442, "c": 16.984}, "sites": [["Ba", "3a", 0, 0, 0], ["Pt", "3a", 0, 0, 0.1896], ["Zn", "3a", 0, 0, 0.516], ["Zn", "3a", 0, 0, 0.8133]], "relaxed_in": "r²SCAN", "before_relaxation": {"source": "a calculated one from the Alexandria database", "space_group": "R3m", "cell": {"a": 4.502, "c": 17.025}, "sites": [["Ba", "3a", 0, 0, 0], ["Pt", "3a", 0, 0, 0.1901], ["Zn", "3a", 0, 0, 0.5192], ["Zn", "3a", 0, 0, 0.8124]]}}, "values": {"formation_energy_eV_per_atom": -0.598, "energy_above_hull_meV_per_atom": 2, "cohesive_energy_eV_per_atom": 3.26, "band_gap_eV": 0.0, "states_at_fermi_level_per_eV_per_atom": 0.56, "unenhanced_sommerfeld_coefficient_mJ_per_K2_per_mol_of_atoms": 1.33, "density_g_per_cm3": 7.95, "volume_Å3_per_atom": 24.19, "magnetic_order": "none", "formation_energy_with_spin_orbit_eV_per_atom": -0.581, "band_gap_with_spin_orbit_eV": 0.0, "states_at_fermi_level_with_spin_orbit_per_eV_per_atom": 0.55, "dimensions_of_bonding": 3, "is_polar": true, "nearest_neighbours_Å": {"Pt–Zn": 2.57, "Zn–Zn": 2.64, "Ba–Zn": 3.17}, "neighbours": {"Ba": "10 Zn (1 at 3.17 and 9 at 3.58 to 4.02 Å) and 4 Pt (1 at 3.22 and 3 at 3.54 Å)", "Pt": "6 Zn (3 at 2.57 and 3 at 2.67 Å) and 4 Ba (1 at 3.22 and 3 at 3.54 Å)", "Zn1": "3 Pt at 2.57 Å, 3 Zn at 2.64 Å and 6 Ba (3 at 3.62 and 3 at 4.02 Å)", "Zn2": "3 Zn at 2.64 Å, 3 Pt at 2.67 Å and 4 Ba (1 at 3.17 and 3 at 3.58 Å)"}, "lowest_mixture_of_other_formulas": [{"formula": "BaPtZn", "space_group": "P6_3/mmc", "share_of_atoms": 0.625, "formation_energy_eV_per_atom": -0.738, "structure_is_from": "OQMD"}, {"formula": "BaPt2Zn9", "space_group": "I4_1/amd", "share_of_atoms": 0.25, "formation_energy_eV_per_atom": -0.422, "structure_is_from": "Alexandria"}, {"formula": "BaZn5", "space_group": "Cmcm", "share_of_atoms": 0.125, "formation_energy_eV_per_atom": -0.26, "structure_is_from": "the Materials Project"}], "energy_above_that_mixture_meV_per_atom": 2}, "notes_on_the_results": {"notes": ["Another structure of this formula, one built by analogy with a form of BaPtCd₂, in space group Cmcm, lies 4 meV per atom below the crystal, which counts as a tie, and its volume is about 3% smaller.", "No lower state came from starting with parallel spins."]}, "run_times": {"relaxation_and_ground_state": ["The learned potential PET-MAD, first guess at the structure, which DFT may not use (4 atoms): 13 s on 4 vCPUs (AMD EPYC).", "Our DFT code, r²SCAN single point, 4 runs (4 atoms): from 7 s (320 k-points, light settings) to 13 s (320 k-points, spin-polarised, light settings) on 4 vCPUs (AMD EPYC), summing to 43 s.", "Our DFT code, r²SCAN relaxation (4 atoms, 500 k-points, 5 steps): 17 s on 4 vCPUs (AMD EPYC).", "Our DFT code, r²SCAN relaxation (4 atoms, 2,560 k-points, 5 steps): 20 s on 16 vCPUs (AMD EPYC).", "Our DFT code, r²SCAN single point with band energies (4 atoms, 500 k-points, bands at 264 k-points): 17 s on 4 vCPUs (AMD EPYC).", "Our DFT code, r²SCAN single point with density of states (4 atoms, 1,600 k-points): 18 s on 4 vCPUs (AMD EPYC).", "Our DFT code, r²SCAN+SOC single point with density of states (4 atoms, 1,600 k-points): 30 s on 16 vCPUs (AMD EPYC).", "Together these used 21 vCPU-minutes."]}}